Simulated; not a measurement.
{"formula": "Sc4Mg3Ru", "space_group": "P4/mmm", "property": "optical response and colour of a metal", "method": {"name": "r²SCAN", "program": "dft", "known_error": "In our tests on 21 metals, its reflectance near 633 nm missed the measured one by 4 percentage points in the median, but by 19 to 28 in copper, TiN and AuAl₂, and in an earlier test by 38 in VN."}, "notes": ["The spectrum is that of independent particles, without local fields or spin–orbit coupling. The free electrons' damping isn't calculated, but taken as 0.1 eV. The transitions between bands are smeared by 0.1 eV, and their lifetimes, which would smooth peaks and dips, are left out.", "A reflectance is a flat surface's at normal incidence, and the colour is that of its mirror reflection in daylight. They and ε are means over polarisations. The film is free-standing and has that mean ε, and the sunlight is AM1.5G. The sphere is far smaller than the wavelength, and a value for a range is a mean over photon energy.", "The lowest plasmon is taken as the first energy at which ε₁ rises through zero with an ε₂ under 2, or under 5 if that zero is sharp. The strongest peak of energy loss can lie far higher. Over 8 eV ε₁ often grazes zero, so the plasmon can be many eV wide, and another zero could have counted. Its energy hasn't been tested against measurement."], "structure": {"cell": {"a": 3.257, "c": 16.423}, "sites": [["Sc", "2g", 0, 0, 0.1354], ["Sc", "2g", 0, 0, 0.4081], ["Mg", "1c", 0.5, 0.5, 0], ["Mg", "2h", 0.5, 0.5, 0.2679], ["Ru", "1d", 0.5, 0.5, 0.5]], "relaxed_in": "r²SCAN", "starting_structure": "a calculated one from the Alexandria database"}, "values": {"unscreened_plasma_energy_of_free_electrons_eV": 3.24, "least_unscreened_plasma_energy_over_polarisations_eV": 2.43, "polarisation_of_plasmon_and_onset": "across c", "lowest_plasmon_eV": 12.06, "interband_onset_eV": null, "reflectance_percent": {"450 nm": 49, "550 nm": 52, "633 nm": 55, "650 nm": 56}, "permittivity_at_633_nm": {"ε1": -3.4, "ε2": 15}, "interband_ε2": {"0.5 eV": 68, "0.75 eV": 50, "1 eV": 30, "1.25 eV": 23, "1.5 eV": 20, "2 eV": 15, "3 eV": 10, "5 eV": 7.1}, "plasmonic_quality_−ε1/ε2_at_633_nm": 0.22, "colour_CIELAB": {"L*": 77, "a*": 1, "b*": 3, "C*": 3}, "sunlight_absorbed_by_an_opaque_piece_percent": 42, "daylight_through_a_10_nm_film_percent": 31, "width_of_hyperbolic_range_eV": 0.0, "absorption_of_a_small_sphere_in_water_um2_per_um3": {"400 to 700 nm": 21, "700 to 1350 nm": 6.2}, "mean_interband_ε2_from_800_to_2500_nm": 35}, "ground_state": {"method": "r²SCAN", "program": "dft", "energy_above_hull_meV_per_atom": 8, "magnetic_order": "none"}, "notes_on_the_results": {"notes": ["The free electrons' plasma energy is 3.24 eV (3.6 across c and 2.4 along c). The plasmon is given for light polarised across c, where the crystal conducts best. That polarisation's ε₁ first rises through zero at 3.67 eV, but with an ε₂ of 8.7 that is too damped to count as a plasmon. The lowest zero that is sharp, or has little loss, is the plasmon at 12.06 eV.", "For light polarised across c, the ε₂ of the transitions between bands is already over 1 at 0.3 eV, the lowest energy that is looked at, so no onset is given. A clear window, in which it stays under 1 just above the plasmon, is looked for only where the plasmon lies under 5 eV.", "At 633 nm, depending on the polarisation, it reflects 52% across c and 60% along c, a contrast of 8 points.", "The absorption of a small sphere of it in water has no strong, clear peak between 0.5 and 5 eV, but rises to 75 μm² per μm³ by 5 eV. The sphere's plasmon needs ε₁ near −3.5 and a small ε₂.", "From 3.72 eV to 4.03 eV, ε₁ is negative for one polarisation and positive for another, and that is the widest of several such stretches. But to count as hyperbolic it has to be larger in size than ε₂ in both, and no such range is 0.05 eV wide. Within that stretch it comes nearest at 3.93 eV, where ε is −0.92 + 9.3i across c and 1.0 + 9.6i along c."]}, "run_times": {"this_property": ["r²SCAN single point with independent-particle optics (8 atoms, 507 k-points, 121 bands, k·p interpolation between the k-points): 82 s on 4 vCPUs (AMD EPYC)."]}}